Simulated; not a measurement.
{"formula": "Rb6Au5Cl", "space_group": "C2/m", "property": "Bader charges", "method": {"name": "r²SCAN, with Bader's analysis of the density", "program": "our DFT code", "known_error": "In our tests on over 100 crystals, our DFT code's and VASP's mean charges of an element differed by 0.01 e in the median, and by about 0.3 e at most, in perchlorates, where our DFT code's match a calculation with all the electrons."}, "notes": ["A Bader charge is not an oxidation state: in a salt it's usually smaller, and in an alloy it also counts how the atoms share the space.", "Our own script averages the atoms' charges, and gives any maximum of the density on a bond between two like atoms of a non-metal or metalloid to those atoms.", "The values leave out spin–orbit coupling.", "The remaining notes are on the crystal's structure and ground state.", "In an intermetallic compound, boride, carbide or silicide of a transition metal, the gap in r²SCAN can be too wide as well as too narrow."], "structure": {"cell": {"a": 8.461, "b": 14.631, "c": 8.441, "beta": 109.47}, "sites": [["Rb", "4i", 0.2601, 0, 0.7456], ["Rb", "8j", 0.2421, 0.3389, 0.7435], ["Au", "2a", 0, 0, 0], ["Au", "4g", 0, 0.329, 0], ["Au", "4h", 0, 0.1661, 0.5], ["Cl", "2d", 0, 0.5, 0.5]], "relaxed_in": "r²SCAN", "starting_structure": "a calculated one from the Alexandria database"}, "values": {"mean_charges_e": {"Rb": 0.81, "Au": -0.79, "Cl": -0.86}, "mean_basin_volumes_Å3": {"Rb": 29.9, "Au": 53.6, "Cl": 42.3}}, "ground_state": {"method": "r²SCAN", "program": "our DFT code", "energy_above_hull_meV_per_atom": 69, "magnetic_order": "none"}, "run_times": {"this_property": ["Our DFT code, r²SCAN single point with Bader charges (12 atoms, 100 k-points): 12 s on 16 vCPUs (Intel Xeon)."]}}